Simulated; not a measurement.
{"formula": "Ti3Rh3Ge2Si", "space_group": "P-62m", "property": "optical response and colour of a metal", "method": {"name": "r²SCAN", "program": "dft", "known_error": "In our tests on 21 metals, its reflectance near 633 nm missed the measured one by 4 percentage points in the median, but by 19 to 28 in copper, TiN and AuAl₂, and in an earlier test by 38 in VN."}, "notes": ["The spectrum is that of independent particles, without local fields or spin–orbit coupling. The free electrons' damping isn't calculated, but taken as 0.1 eV. The transitions between bands are smeared by 0.1 eV, and their lifetimes, which would smooth peaks and dips, are left out.", "A reflectance is a flat surface's at normal incidence, and the colour is that of its mirror reflection in daylight. They and ε are means over polarisations. The film is free-standing and has that mean ε, and the sunlight is AM1.5G. The sphere is far smaller than the wavelength, and a value for a range is a mean over photon energy. The dip is the lowest clear local minimum from 390 to 750 nm, and its place is only rough.", "The lowest plasmon is taken as the first energy at which ε₁ rises through zero with an ε₂ under 2, or under 5 if that zero is sharp. The strongest peak of energy loss can lie far higher. Over 8 eV ε₁ often grazes zero, so the plasmon can be many eV wide, and another zero could have counted. Its energy hasn't been tested against measurement."], "values": {"unscreened_plasma_energy_of_free_electrons_eV": 2.46, "least_unscreened_plasma_energy_over_polarisations_eV": 1.96, "polarisation_of_plasmon_and_onset": "along c", "lowest_plasmon_eV": 18.69, "interband_onset_eV": null, "reflectance_percent": {"450 nm": 54, "550 nm": 50, "633 nm": 51, "650 nm": 51}, "permittivity_at_633_nm": {"ε1": 7.7, "ε2": 22}, "dip_in_reflectance": {"wavelength_nm": 570, "reflectance_percent": 50}, "interband_ε2": {"0.5 eV": 47, "0.75 eV": 31, "1 eV": 29, "1.25 eV": 27, "1.5 eV": 27, "2 eV": 22, "3 eV": 19, "5 eV": 9.5}, "colour_CIELAB": {"L*": 77, "a*": 0, "b*": -3, "C*": 3}, "sunlight_absorbed_by_an_opaque_piece_percent": 46, "daylight_through_a_10_nm_film_percent": 19, "width_of_hyperbolic_range_eV": 0.0, "absorption_of_a_small_sphere_in_water_um2_per_um3": {"400 to 700 nm": 11, "700 to 1350 nm": 4.5}, "mean_interband_ε2_from_800_to_2500_nm": 30}, "structure": {"cell": {"a": 6.415, "c": 3.723}, "sites": [["Ti", "3f", 0.4202, 0, 0], ["Rh", "3g", 0.7541, 0, 0.5], ["Ge", "2d", "1/3", "2/3", 0.5], ["Si", "1a", 0, 0, 0]], "relaxed_in": "r²SCAN", "starting_structure": "a guess, made by putting other elements into another crystal's structure, and relaxing or resizing it with learned potentials"}, "ground_state": {"method": "r²SCAN", "program": "dft", "energy_above_hull_meV_per_atom": 5, "magnetic_order": "none"}, "notes_on_the_results": {"notes": ["The free electrons' plasma energy is 2.46 eV (2.0 across c and 3.2 along c). The plasmon is given for light polarised along c, where the crystal conducts best. That polarisation's ε₁ first rises through zero at 0.91 eV, but with an ε₂ of 29 that is too damped to count as a plasmon. The lowest zero that is sharp, or has little loss, is the plasmon at 18.69 eV.", "For light polarised along c, the ε₂ of the transitions between bands is already over 1 at 0.3 eV, the lowest energy that is looked at, so no onset is given. A clear window, in which it stays under 1 just above the plasmon, is looked for only where the plasmon lies under 5 eV.", "At 633 nm, depending on the polarisation, it reflects 54% across c and 44% along c, a contrast of 10 points.", "The absorption of a small sphere of it in water has no strong, clear peak between 0.5 and 5 eV, but rises to 51 μm² per μm³ by 5 eV. The sphere's plasmon needs ε₁ near −3.5 and a small ε₂.", "From 2.55 eV to 3.98 eV, ε₁ is negative for one polarisation and positive for another, and that is the widest of several such stretches. But to count as hyperbolic it has to be larger in size than ε₂ in both, and no such range is 0.05 eV wide. Within that stretch it comes nearest at 2.99 eV, where ε is −5.4 + 19i across c and 6.1 + 20i along c."]}, "run_times": {"this_property": ["r²SCAN single point with independent-particle optics (9 atoms, 588 k-points, 132 bands, k·p interpolation between the k-points): 90 s on 4 vCPUs (AMD EPYC)."]}}